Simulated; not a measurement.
{"formula": "In2MoO4(TeO3)2", "space_group": "P2_1/c", "property": "point defect", "of": {"defect": "N on O's site", "site": ["O", "4e", 0.0824, 0.0486, 0.3256]}, "method": {"name": "DD-RSH-CAM supercell at one k-point, with the atoms held where r²SCAN+rVV10 left them after a search in PBEsol, and corrected for its size", "program": "VASP 6.6.1, with our DFT code for the band gap and the permittivities, and pydefect 0.10.1 for the correction", "known_error": "Four deep acceptors' levels were 0.4 to 1.2 eV deeper than measured."}, "notes": ["VASP then ran DD-RSH-CAM on three of the defect's structures and on the perfect cell, with the atoms held. Those are the states that were stable in r²SCAN or might become so, and the hybrid hasn't tested any other charge. The valence-band top is the perfect cell's highest level, moved by r²SCAN's step from its k-point to the true top, and the gap of 4.8 eV is DD-RSH-CAM's by our DFT code. These values leave out spin–orbit coupling, which hardly changes the ground state's gap. DD-RSH-CAM's share of exact exchange falls from 100% at short range to 22% at long range, which is the inverse of the crystal's electronic permittivity, and is half way between at 0.4 Å. Where a band edge is made of d levels whose shell isn't full, DD-RSH-CAM's gap can be far too wide: by 1 to 3 eV in the monoxides from MnO to NiO (Liu et al., 2020, J. Phys.: Condens. Matter 32, 015502). In our tests it is 0.7 eV too wide in TiO₂, whose shell is empty, and in LiCoO₂, whose cobalt has no moment, it is 6.5 eV where HSE06 gives 4.2.", "Only the nearest neighbours are listed, so longer bonds may be left out.", "The remaining notes are on the crystal's structure and ground state.", "In a wide-gap oxide of Ti, V, Nb, Ta, Mo or W, the gap in r²SCAN+rVV10 is typically 0 to 15% below the measured edge of absorption, by our tests."], "caution": "Some of these results are doubtful; see the notes after them.", "values": {"host_band_gap_eV": 4.79, "stable_charges": [0, -1], "transition_levels": [{"charges": "0/-1", "above_valence_band_eV": 2.17, "below_conduction_band_eV": 2.62}]}, "structure": {"cell": {"a": 11.97, "b": 5.342, "c": 16.881, "beta": 131.83}, "sites": [["In", "4e", 0.0312, 0.2079, 0.1863], ["In", "4e", 0.1811, 0.7408, 0.1252], ["Mo", "4e", 0.3304, 0.7303, 0.3924], ["Te", "4e", 0.1879, 0.1945, 0.4657], ["Te", "4e", 0.3923, 0.2346, 0.7649], ["O", "4e", 0.0163, 0.1044, 0.9153], ["O", "4e", 0.0824, 0.0486, 0.3256], ["O", "4e", 0.1023, 0.5926, 0.9791], ["O", "4e", 0.189, 0.5306, 0.3732], ["O", "4e", 0.2067, 0.0759, 0.7186], ["O", "4e", 0.2549, 0.5686, 0.779], ["O", "4e", 0.2757, 0.0848, 0.134], ["O", "4e", 0.393, 0.5825, 0.9989], ["O", "4e", 0.3973, 0.5571, 0.2021], ["O", "4e", 0.48, 0.5783, 0.418]], "relaxed_in": "r²SCAN+rVV10", "starting_structure": "a measured one from the Crystallography Open Database"}, "ground_state": {"method": "r²SCAN+rVV10", "program": "our DFT code", "energy_above_hull_meV_per_atom": 0, "magnetic_order": "none"}, "notes_on_the_results": {"notes": ["Charges from +1 to −1 were calculated, in a supercell of 120 atoms whose images lie 10.7 Å apart. There, at one mean-value k-point, away from Γ, VASP relaxed nine defect structures with PBEsol, and then, with r²SCAN+rVV10, the best at each charge that the defect held. A relaxation stops, often at its first step in the second functional, once it is predicted to gain under 4 meV more in the first or 8 meV in the second, and that gain is counted. One that runs out of steps may have up to 50 meV left. The size correction (after Kumagai and Oba) uses a static permittivity of 11.9 to 19.5 by axis. Of three sites it is on the one that is lowest at a charge of −1, by 0.07 and 0.27 eV in PBEsol. Its other charges were started only there, and on another site its levels may differ. Of the ten sites that O has, only three were calculated.", "As the Fermi level rises through the gap, the defect's charge goes from 0 to −1. (0/−1) lies 2.17 eV above the valence-band top and 2.62 eV below the conduction-band bottom. No positive state was found to be stable in the gap (though the crossing (+1/0) lies only 0.49 eV inside the valence band).", "Counting from the valence-band top, the study from r²SCAN+rVV10's energies, in HSE06's gap of 3.9 eV, has (+1/0) at 0.07 eV; (0/−1) at 1.50 eV. That puts (+1/0) 3.85 eV and (0/−1) 2.42 eV below HSE06's conduction-band bottom.", "At a charge of −1, it has 1 Te at 1.95 Å and 2 In at 2.13 to 2.15 Å, where O had 1 Te at 1.95 Å and 2 In at 2.17 to 2.20 Å, and lies 0.3 Å off the site. At a charge of 0, with one unpaired electron and 71% of the atoms' spin on one N, it has 1 Te at 2.05 Å and 2 In at 2.18 to 2.22 Å, where O had 1 Te at 1.95 Å and 2 In at 2.17 to 2.20 Å.", "At a charge of +1, DD-RSH-CAM leaves a force of 1.4 eV/Å, net of any in the perfect cell, on an atom of a localised state that misses being stable by 0.49 eV, so that state might gain up to some tenths of an eV by relaxing."]}, "run_times": {"this_property": ["Our DFT code, r²SCAN DFPT permittivity and Born charges with their ground state (60 atoms, 12 k-points, 144-point k-mesh for the field's response in a reduced basis): 9.2 min on one H100 GPU.", "Our DFT code, RPA@r²SCAN dielectric matrix at one q-point with its ground state (60 atoms, 2 k-points, 3,355 empty bands, 100 eV screening cutoff): 8.9 min on 16 vCPUs (Intel Xeon).", "Our DFT code, DD-RSH-CAM single point (60 atoms, 8 k-points): 2.9 min on 32 vCPUs (AMD EPYC).", "Our DFT code, DD-RSH-CAM's screened stand-in single point with band energies (60 atoms, 8 k-points, bands at 2 k-points): 4.0 min on 32 vCPUs (AMD EPYC).", "Our DFT code, r²SCAN single point, 2 runs (60 atoms): 42 s (60 k-points) and 2.1 min (12 k-points) on 16 vCPUs (Intel Xeon).", "Our DFT code, r²SCAN single point with band energies, 4 runs (60 atoms): from 67 s (12 k-points, bands at 37 k-points) to 91 s (12 k-points, bands at 20 k-points) on 16 vCPUs (Intel Xeon), summing to 5.1 min.", "Our DFT code, HSE06 single point with band energies (60 atoms, 8 k-points, bands at 1 k-point): 3.9 min on 32 vCPUs (Intel Xeon).", "Our DFT code, r²SCAN DFPT Γ-point phonons, permittivity and Born charges with their ground state (60 atoms, 12 k-points, 144-point k-mesh for the field's response in a reduced basis): 2.1 h on 32 vCPUs (Intel Xeon).", "pydefect, finite-size charge corrections, 10 runs: 2 to 4 s each on 4 vCPUs (Intel Xeon), summing to 24 s.", "Its runs, timed or not, include those on the perfect crystal, and the semilocal search for the defect's structures."]}}